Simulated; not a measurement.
{"material": "amorphous SiO₂/largely crystalline HfO₂ with an oxide layer of 75% Ta and 25% Gd", "family": "dipole layers between amorphous silica and largely crystalline hafnia", "design": {"dopant": "Gd", "codopant": "Ta", "share": 75}, "added_cations_1e14_per_cm2": {"Gd": 1.81, "Ta": 5.44}, "method": "Learned potentials made this structure. NEP89 quenched the two films, and PET-MAD relaxed them, and then, with every mass set to 25 u, melted the middle of the stack at 5000 K, held it at 3200 K for 4.5 ps, cooled it to 1400 K in 9 ps and then to 100 K, and relaxed it. r²SCAN in VASP at 420 eV (PAW, Γ point, dipole correction) then relaxed it for up to 12 steps, towards 0.12 eV/Å. Atoms tagged 0 stayed where the potentials put them, and those tagged 2 moved as one body. A threshold shift is the vacuum step of a blank, which is the same stack with a layer of HfO₂, less this stack's. The learned potential is poor for open 4f shells, so it melted Y in place of Gd, and only the DFT relaxation tells the two apart. There Gd is trivalent, with its 4f electrons held in the core, so their levels are left out of the gap. Our DFT code has no PAW file of Eu, Gd or Yb with 4f in the core, so VASP calculated these cells. The undoped ones are our DFT code's.", "check_against_measurements": "This method missed its check: for six elements, differences between mean shifts were 0.32 V off, where 0.25 was allowed and predicting no change gives 0.44. That supports a large change's direction, and not its size. The other quantities are unchecked. Measured with Gd alone, in other stacks: about −0.35 V from a cap of unknown dose, though +0.11 V without the gate's silicon overlayer (Caraveo-Frescas et al., Applied Physics Letters, 2012).", "limits": "There is no silicon channel, gate metal or fixed charge, and the layer was put at the interface by hand. The potentials have no explicit long-range electrostatics. PET-MAD's energies favour large dipoles more than r²SCAN's do, so it probably exaggerates differences between layers. The slab's free faces can set its gap. The melt's height is fixed by an assumed volume for each oxide, which the added thickness mostly repeats.", "note": "This is one small glass. Its step scatters from glass to glass by 0.6 to 1.2 V, depending on the layer, so only the mean of many is a prediction. A state's shares are of its weight inside VASP's PAW spheres, and another division would give other shares.", "zero_of_the_shifts": "The blank only adds HfO₂ to HfO₂, which should shift nothing, yet its vacuum step lies 0.26 ± 0.05 V from that of the stack with no layer, for an unknown cause. So the zero of these shifts is unsure by about that much, and those from the blank were mostly more negative than the measured ones. This layer's mean shift is negative from the blank and positive from the stack with no layer, so the calculation doesn't show which way it moves a threshold.", "threshold_shift_of_all_cells_V": {"mean": -0.2, "standard_error": 0.069, "cells": 125, "mean_from_the_stack_with_no_layer": 0.067}, "r2SCAN": {"vacuum_step_hafnia_less_silica_eV": -0.779, "slab_gap_eV": 3.619, "highest_filled_state_shares": {"O": 0.94, "Si": 0.0, "Hf": 0.05, "Ta": 0.0, "Gd": 0.0}, "lowest_empty_state_shares": {"O": 0.15, "Si": 0.01, "Hf": 0.05, "Ta": 0.76, "Gd": 0.03}, "threshold_shift_V": -0.741, "largest_force_left_eV_per_angstrom": 0.041, "dopants": {"Gd": {"effective_coordination_number": 5.35, "oxygen_bond_angstrom": 2.273, "share_of_its_oxygens_on_Si": 0.25, "share_of_its_oxygens_on_Hf": 0.83}, "Ta": {"effective_coordination_number": 4.74, "oxygen_bond_angstrom": 1.927, "share_of_its_oxygens_on_Si": 0.2, "share_of_its_oxygens_on_Hf": 0.8}}, "Si_O_Si_bridges": 44, "oxygens_on_one_Si": 8, "O_O_bonds": 0}, "structure_from_the_learned_potentials": {"cell_angstrom": [10.5, 10.5, 30.0], "elements": "O Si O Si O O O Si O O Si Si O O Si Si O Si O Si O O O O O O Si O O Si Si O Si O O O O O O O O O Si O Si Si Si Si O O O O O O O O Si Si O O O O Si Si O O Si O O O O Si O O Hf O Hf O O O O O O O Hf Hf O Hf O O O O O O O O O O O Hf O Hf O O O Hf Hf O Hf O Hf O O O O Hf O O O O O Hf Hf Hf O Hf O Hf O O O O O Hf Hf O Hf Hf Hf O Hf O Hf O O Ta O Ta O Ta O O Ta O O Ta O O O O O O O O Ta O Gd O O Gd", "tags": "10011010111001110001011000111001110010000001100101111000100010110011111012112111111111122212211122222221211122212221212122211111222121122221112211111111111111111111111111", "positions_angstrom": [[6.987, 2.515, 11.928], [8.084, 5.656, 6.774], [2.458, 1.23, 7.971], [0.314, 1.648, 11.916], [4.125, 6.411, 10.137], [4.621, 7.228, 5.679], [2.645, 3.064, 9.981], [8.967, 0.831, 7.359], [5.153, 6.684, 12.573], [6.409, 8.268, 10.968], [2.61, 3.383, 11.549], [7.81, 8.662, 6.976], [7.625, 8.585, 8.609], [8.933, 6.726, 11.031], [4.599, 5.657, 11.467], [6.763, 9.348, 9.816], [8.011, 5.58, 8.403], [2.859, 3.557, 5.941], [8.404, 7.239, 6.447], [8.969, 7.136, 14.163], [5.014, 1.647, 7.417], [10.096, 7.75, 13.158], [7.26, 3.952, 15.39], [6.356, 9.006, 6.344], [0.539, 3.223, 8.139], [4.599, 8.04, 8.143], [6.883, 3.548, 10.655], [9.125, 5.514, 14.263], [7.549, 7.561, 13.463], [5.016, 5.669, 6.093], [3.93, 6.607, 8.569], [7.398, 0.097, 10.709], [1.216, 7.389, 9.408], [3.242, 4.842, 11.966], [9.648, 1.973, 6.41], [4.716, 5.544, 7.671], [0.996, 0.688, 10.776], [10.43, 6.488, 9.127], [6.643, 5.344, 6.009], [5.637, 10.237, 8.932], [2.336, 6.854, 8.327], [2.965, 3.714, 7.553], [6.07, 1.26, 8.564], [8.335, 4.316, 10.392], [6.19, 7.963, 12.599], [10.417, 3.417, 6.62], [4.815, 8.59, 6.613], [10.119, 7.759, 11.553], [9.85, 0.458, 8.653], [9.742, 9.254, 10.962], [1.281, 8.435, 18.267], [2.379, 2.838, 15.456], [1.142, 7.321, 11.069], [3.967, 4.629, 5.346], [7.546, 1.38, 7.917], [0.984, 8.976, 9.218], [7.869, 1.163, 11.828], [3.644, 0.997, 6.828], [3.87, 9.921, 6.398], [9.304, 4.615, 6.389], [5.779, 4.639, 11.085], [1.226, 3.705, 5.638], [8.969, 5.748, 9.718], [8.775, 4.437, 15.43], [8.76, 9.914, 6.571], [3.258, 1.998, 5.582], [0.101, 10.149, 9.859], [5.582, 9.222, 13.346], [6.158, 2.557, 9.569], [6.738, 9.567, 17.079], [1.068, 3.097, 11.982], [2.073, 2.758, 8.505], [3.479, 3.784, 19.632], [3.166, 9.039, 22.832], [6.915, 0.574, 20.67], [1.733, 7.69, 15.839], [1.414, 7.925, 23.117], [2.0, 1.972, 18.183], [6.794, 1.119, 18.771], [8.111, 5.123, 20.769], [8.812, 10.468, 20.153], [7.692, 1.255, 15.941], [6.397, 9.281, 19.78], [4.386, 1.336, 18.146], [3.11, 8.698, 20.242], [3.309, 5.317, 20.769], [4.749, 7.858, 21.08], [10.165, 0.012, 24.22], [8.413, 4.11, 24.646], [4.912, 4.109, 24.654], [8.504, 7.936, 21.036], [8.416, 1.304, 24.595], [1.416, 9.364, 24.644], [5.448, 5.357, 20.617], [1.673, 5.245, 17.404], [1.662, 10.401, 16.236], [10.164, 9.04, 22.831], [8.413, 9.362, 24.646], [4.914, 6.552, 24.596], [3.166, 5.259, 24.222], [10.161, 1.262, 22.635], [3.166, 0.009, 24.223], [1.411, 6.553, 24.589], [1.338, 5.167, 21.168], [1.41, 1.305, 24.593], [10.195, 1.637, 20.249], [10.21, 8.82, 19.974], [10.201, 3.796, 19.605], [6.664, 0.01, 24.222], [3.167, 3.79, 22.831], [8.412, 2.674, 23.12], [8.193, 2.373, 20.924], [6.66, 3.79, 22.833], [3.166, 1.263, 22.64], [4.915, 9.36, 24.649], [3.17, 1.884, 19.917], [6.659, 6.513, 22.64], [9.354, 8.91, 17.979], [6.662, 9.041, 22.83], [1.472, 2.345, 21.01], [10.164, 6.512, 22.636], [8.413, 7.925, 23.12], [6.663, 5.258, 24.224], [8.344, 0.286, 17.718], [6.378, 4.13, 18.103], [8.628, 6.906, 17.489], [3.516, 2.454, 12.538], [2.723, 6.817, 17.468], [1.417, 4.111, 24.646], [3.165, 6.513, 22.639], [4.918, 1.303, 24.598], [0.857, 10.459, 20.02], [8.416, 6.551, 24.59], [3.084, 1.191, 16.626], [6.609, 3.839, 20.093], [10.165, 3.788, 22.831], [4.914, 7.922, 23.121], [1.416, 2.674, 23.119], [10.165, 5.259, 24.219], [2.952, 6.707, 19.492], [6.659, 7.193, 20.504], [4.375, 10.095, 16.409], [4.913, 2.672, 23.123], [6.663, 1.264, 22.638], [9.741, 3.059, 15.309], [9.222, 1.255, 14.772], [4.718, 1.698, 15.072], [5.218, 10.043, 18.245], [4.072, 10.48, 20.162], [3.829, 3.084, 14.334], [5.33, 2.379, 20.867], [4.791, 4.524, 14.904], [5.971, 5.054, 16.498], [4.485, 6.074, 16.97], [7.123, 6.803, 18.683], [0.598, 8.924, 16.56], [0.164, 1.118, 13.445], [9.705, 1.654, 18.224], [9.285, 5.024, 16.883], [7.958, 0.632, 13.39], [9.303, 1.743, 11.368], [9.981, 6.632, 19.225], [9.406, 7.759, 15.645], [1.318, 8.084, 21.042], [10.057, 5.365, 20.608], [3.973, 8.622, 18.389], [6.05, 10.358, 15.064], [9.729, 10.376, 15.872], [7.134, 6.453, 16.156], [0.524, 3.519, 17.502]]}, "structure_after_r2SCAN": {"cell_angstrom": [10.5, 10.5, 30.0], "elements": "O Si O Si O O O Si O O Si Si O O Si Si O Si O Si O O O O O O Si O O Si Si O Si O O O O O O O O O Si O Si Si Si Si O O O O O O O O Si Si O O O O Si Si O O Si O O O O Si O O Hf O Hf O O O O O O O Hf Hf O Hf O O O O O O O O O O O Hf O Hf O O O Hf Hf O Hf O Hf O O O O Hf O O O O O Hf Hf Hf O Hf O Hf O O O O O Hf Hf O Hf Hf Hf O Hf O Hf O O Ta O Ta O Ta O O Ta O O Ta O O O O O O O O Ta O Gd O O Gd", "tags": "10011010111001110001011000111001110010000001100101111000100010110011111012112111111111122212211122222221211122212221212122211111222121122221112211111111111111111111111111", "positions_angstrom": [[6.984, 2.503, 11.913], [8.084, 5.656, 6.774], [2.458, 1.23, 7.971], [0.269, 1.616, 11.919], [4.081, 6.374, 10.132], [4.621, 7.228, 5.679], [2.61, 3.06, 9.978], [8.967, 0.831, 7.359], [5.106, 6.627, 12.555], [6.373, 8.197, 10.897], [2.556, 3.337, 11.549], [7.81, 8.662, 6.976], [7.625, 8.585, 8.609], [8.92, 6.726, 11.015], [4.558, 5.602, 11.454], [6.74, 9.323, 9.802], [8.011, 5.58, 8.403], [2.859, 3.557, 5.941], [8.404, 7.239, 6.447], [8.866, 7.031, 14.084], [5.014, 1.647, 7.417], [10.038, 7.682, 13.147], [7.118, 3.822, 15.273], [6.356, 9.006, 6.344], [0.539, 3.223, 8.139], [4.599, 8.04, 8.143], [6.879, 3.543, 10.649], [8.978, 5.401, 14.126], [7.473, 7.552, 13.402], [5.016, 5.669, 6.093], [3.93, 6.607, 8.569], [7.375, 0.06, 10.688], [1.216, 7.389, 9.407], [3.215, 4.779, 11.962], [9.648, 1.973, 6.41], [4.716, 5.544, 7.671], [0.989, 0.684, 10.774], [10.43, 6.488, 9.127], [6.643, 5.344, 6.009], [5.637, 10.237, 8.932], [2.336, 6.854, 8.327], [2.965, 3.714, 7.553], [6.07, 1.26, 8.564], [8.331, 4.311, 10.384], [6.12, 7.915, 12.522], [10.417, 3.417, 6.62], [4.815, 8.59, 6.613], [10.109, 7.75, 11.548], [9.85, 0.458, 8.653], [9.74, 9.249, 10.963], [1.153, 8.249, 18.168], [2.197, 2.67, 15.459], [1.135, 7.313, 11.068], [3.967, 4.629, 5.346], [7.546, 1.38, 7.917], [0.984, 8.976, 9.218], [7.837, 1.134, 11.79], [3.644, 0.997, 6.828], [3.87, 9.921, 6.398], [9.304, 4.615, 6.389], [5.755, 4.619, 11.04], [1.226, 3.705, 5.638], [8.967, 5.746, 9.716], [8.631, 4.324, 15.306], [8.76, 9.914, 6.571], [3.258, 1.998, 5.582], [0.097, 10.146, 9.859], [5.465, 9.19, 13.186], [6.155, 2.547, 9.566], [6.584, 9.359, 16.976], [1.006, 3.078, 11.978], [2.073, 2.758, 8.505], [3.224, 3.516, 19.491], [2.947, 8.766, 22.658], [6.723, 0.303, 20.537], [1.578, 7.494, 15.712], [1.195, 7.651, 22.944], [1.793, 1.67, 18.099], [6.592, 0.886, 18.668], [7.894, 4.859, 20.607], [8.602, 10.226, 19.998], [7.569, 1.111, 15.886], [6.206, 9.023, 19.656], [4.196, 1.112, 18.059], [2.89, 8.425, 20.084], [3.093, 5.056, 20.609], [4.534, 7.582, 20.915], [9.946, -0.262, 24.046], [8.194, 3.836, 24.473], [4.693, 3.835, 24.48], [8.279, 7.666, 20.878], [8.197, 1.03, 24.422], [1.197, 9.09, 24.47], [5.23, 5.084, 20.449], [1.581, 5.041, 17.231], [1.515, 10.207, 16.074], [9.945, 8.766, 22.657], [8.194, 9.088, 24.472], [4.695, 6.279, 24.423], [2.947, 4.986, 24.049], [9.942, 0.989, 22.462], [2.947, -0.265, 24.049], [1.192, 6.28, 24.415], [1.131, 4.898, 21.027], [1.191, 1.031, 24.419], [9.998, 1.401, 20.105], [9.999, 8.586, 19.876], [9.992, 3.555, 19.459], [6.445, -0.264, 24.049], [2.948, 3.516, 22.658], [8.194, 2.4, 22.947], [7.981, 2.11, 20.783], [6.441, 3.517, 22.659], [2.947, 0.989, 22.467], [4.696, 9.087, 24.476], [2.971, 1.62, 19.816], [6.44, 6.24, 22.467], [9.196, 8.705, 17.889], [6.443, 8.768, 22.657], [1.254, 2.094, 20.868], [9.945, 6.238, 22.462], [8.194, 7.651, 22.946], [6.444, 4.985, 24.051], [8.167, 0.069, 17.635], [6.2, 3.89, 17.993], [8.45, 6.748, 17.387], [3.426, 2.349, 12.5], [2.576, 6.634, 17.327], [1.198, 3.838, 24.472], [2.946, 6.239, 22.465], [4.699, 1.03, 24.425], [0.633, 10.213, 19.917], [8.196, 6.277, 24.416], [2.901, 0.988, 16.541], [6.404, 3.571, 19.969], [9.946, 3.514, 22.657], [4.695, 7.649, 22.948], [1.197, 2.4, 22.945], [9.946, 4.986, 24.046], [2.737, 6.454, 19.346], [6.431, 6.914, 20.342], [4.201, 9.894, 16.298], [4.694, 2.399, 22.949], [6.444, 0.991, 22.465], [9.601, 2.95, 15.2], [9.107, 1.116, 14.73], [4.537, 1.545, 15.029], [5.021, 9.814, 18.13], [3.854, 10.2, 20.011], [3.65, 2.956, 14.324], [5.09, 2.125, 20.737], [4.653, 4.373, 14.872], [5.857, 4.925, 16.433], [4.36, 5.948, 16.86], [6.908, 6.511, 18.526], [0.455, 8.731, 16.458], [0.095, 1.031, 13.417], [9.528, 1.411, 18.099], [9.137, 4.907, 16.758], [7.883, 0.538, 13.318], [9.272, 1.706, 11.326], [9.797, 6.418, 19.082], [9.282, 7.59, 15.581], [1.106, 7.82, 20.893], [9.849, 5.132, 20.467], [3.818, 8.353, 18.258], [5.911, 10.236, 14.978], [9.57, 10.171, 15.778], [7.01, 6.333, 16.003], [0.399, 3.321, 17.356]]}, "run_times": ["melt and quench of 2 cells with the learned potential PET-MAD, 64 runs (170 atoms): 2,797 to 6,468 s each on 4 vCPUs (AMD EPYC, Intel Xeon).", "r²SCAN relaxation in VASP, 127 runs (170 atoms): 1,144 to 11,300 s each on 16 vCPUs (AMD EPYC, Intel Xeon).", "HSE06 single point in VASP, 4 runs (170 atoms): 1,618 to 2,633 s each on 16 vCPUs (AMD EPYC)."]}